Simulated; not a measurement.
{"formula": "La2OSeF2", "space_group": "R-3m", "property": "surface energy and band edges", "of": {"face": "(1 0 -1 4)", "termination": "F, with La at 1.09 Å beneath it as cut"}, "method": {"name": "r²SCAN on a slab, with HSE06 for the band edges that are marked so", "program": "dft", "known_error": "In our tests on ten faces, ionisation energies were on average 0.4 eV off in HSE06 and 0.8 in r²SCAN, and up to 1.1 and 1.7 too low (MgO), and seven faces' affinities 0.3 and 0.4 eV off on average, and up to 0.9 and 1.2; the surface energy is untested."}, "notes": ["The band edges are the crystal's own, and leave out the face's states in the gap.", "The cut isn't flat, but goes round some atoms.", "The cut breaks 6.2 La–F (2.41 to 2.65 Å), 6.2 La–Se (3.15 to 3.20 Å) and 3.1 La–O (2.48 Å) bonds per nm², for the two new faces together.", "The slab is bare and stoichiometric. A learned potential (PET-OMat) chose its cut and starting positions, from which r²SCAN relaxed it, with its middle held. A reconstruction may have been missed.", "The remaining notes are on the crystal's structure and ground state.", "The gap in r²SCAN is typically 20 to 30% too narrow, by our tests."], "caution": "The crystal's structure or ground state is in some doubt; see the notes after the results.", "values": {"surface_energy_J_per_m2": 0.58, "ionisation_energy_eV": 5.28, "electron_affinity_eV": 2.21, "ionisation_energy_hse06_eV": 5.59, "electron_affinity_hse06_eV": 1.83, "gap_at_face_eV": 2.94, "filled_surface_states_above_valence_top_eV": 0.14, "tensile_surface_stress_averaged_over_directions_N_per_m": 1.4, "outer_atoms_move_out_from_slab_middle_A": {"F": 0.05}}, "structure": {"cell": {"a": 4.154, "c": 44.643}, "sites": [["La", "6c", 0, 0, 0.1332], ["La", "6c", 0, 0, 0.2934], ["O", "6c", 0, 0, 0.1862], ["Se", "6c", 0, 0, 0.4207], ["F", "6c", 0, 0, 0.0358], ["F", "6c", 0, 0, 0.348]], "relaxed_in": "r²SCAN", "starting_structure": "a calculated one from the Open Quantum Materials Database", "slab": {"atoms": 60, "thickness_A": 17.1, "surface_cell": {"a": 4.15, "b": 15.63, "gamma": 90.0}}}, "ground_state": {"method": "r²SCAN", "program": "dft", "energy_above_hull_meV_per_atom": 16, "magnetic_order": "none"}, "notes_on_the_results": {"notes": ["The remaining notes are on the crystal's structure and ground state.", "The crystal lies 16 meV per atom above another structure of this formula, one from OQMD in space group P6_3/m."]}, "run_times": {"this_property": ["The learned potential PET-OMat, first guess at the structure, which DFT may not use (12 atoms): 9 s on 4 vCPUs (AMD EPYC).", "The learned potential PET-OMat, screening and relaxations of candidate slabs, 3 runs (at most 128 atoms): from 30 s (1 face) to 7.8 min (15 faces) on 16 vCPUs (AMD EPYC), summing to 9.5 min.", "r²SCAN relaxation in a fixed cell, 5 runs (cell with vacuum): from 8 s (24 atoms, 16 k-points, 2 steps) to 88 s (60 atoms, 8 k-points, 6 steps) on 16 vCPUs (AMD EPYC), summing to 3.8 min.", "r²SCAN relaxation in a fixed cell (12 atoms, 16 k-points, cell with vacuum, 5 steps): 9 s on 4 vCPUs (AMD EPYC).", "r²SCAN single point, 4 runs (10 k-points, cell with vacuum): from 35 s (48 atoms) to 63 s (60 atoms) on 16 vCPUs (AMD EPYC), summing to 3.2 min.", "r²SCAN single point, 8 runs: from 7 s (12 atoms, 9 k-points, cell with vacuum) to 41 s (36 atoms, 3 k-points, cell with vacuum) on 4 vCPUs (AMD EPYC), summing to 2.6 min.", "r²SCAN single point with band energies, 3 runs (cell with vacuum): from 12 s (24 atoms, 25 k-points, bands at 16 k-points) to 1.9 min (72 atoms, 10 k-points, bands at 24 k-points) on 16 vCPUs (AMD EPYC), summing to 3.9 min.", "r²SCAN single point with band energies, 2 runs (12 atoms, bands at 1 k-point): 5 s (25 k-points) and 5 s (49 k-points) on 4 vCPUs (AMD EPYC).", "HSE06 single point with band energies (12 atoms, 25 k-points, bands at 3 k-points): 19 s on 16 vCPUs (AMD EPYC).", "HSE06 single point, 3 runs (cell with vacuum): from 36 s (12 atoms, 9 k-points) to 45 min (48 atoms, 3 k-points) on 16 vCPUs (AMD EPYC), summing to 62 min.", "Together these used 22 vCPU-hours.", "These runs were for 3 cuts of its faces together."]}}